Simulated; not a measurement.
{"formula": "MgCdTe2", "space_group": "I-42d", "property": "self-trapping of a carrier as a small polaron", "of": {"carrier": "electron"}, "method": {"name": "r²SCAN+rVV10 supercell at one k-point, searched from several distortions in PBEsol, with the carrier's self-interaction avoided by taking its energy from an orbital of the distorted, neutral cell and its forces from a run with a twentieth of it, and corrected for the cell's size", "program": "VASP 6.6.1, with our DFT code for the permittivities, and pydefect 0.10.1 for the correction", "known_error": "In 34 cases in oxides and halides, of which only three were free holes, it agreed with measurement on whether a carrier traps itself."}, "notes": ["A starting distortion around a single atom was calculated for Cd, and for no other element.", "The values leave out spin–orbit coupling.", "The remaining notes are on the crystal's structure and ground state.", "The gap in r²SCAN+rVV10 is typically 20 to 30% too narrow, by our tests.", "With spin–orbit coupling a gap in r²SCAN+rVV10 is usually too narrow, so it needn't be nearer the real one than the gap without."], "structure": {"cell": {"a": 6.471, "c": 12.977}, "sites": [["Mg", "4a", 0, 0, 0], ["Cd", "4b", 0, 0, 0.5], ["Te", "8d", 0.2441, 0.25, 0.125]], "relaxed_in": "r²SCAN+rVV10", "starting_structure": "a calculated one from the Materials Project"}, "values": {"trapping_energy_eV": 0.0}, "ground_state": {"method": "r²SCAN+rVV10", "program": "our DFT code", "energy_above_hull_meV_per_atom": 3, "magnetic_order": "none"}, "notes_on_the_results": {"notes": ["The supercell has 48 atoms, and its images lie 12.1 Å apart. In that cell, at one mean-value k-point, away from Γ, VASP relaxed one starting distortion with PBEsol, and then with r²SCAN+rVV10 the lowest that stayed localised. In r²SCAN+rVV10, at that k-point, the undistorted cell's lowest empty orbital is 58% on Te and 37% on Cd, counting only what lies within spheres about the atoms, which would miss much of it if it is s-like.", "No self-trapped electron was found. Held on a single Cd (one with 4 Te neighbours), it costs 0.86 eV more than a free electron at the conduction-band bottom, and is on the verge of spreading out. So the trapping energy is given as 0. A large polaron, wider than the cell, isn't ruled out."]}, "run_times": {"this_property": ["Our DFT code, r²SCAN single point, 2 runs (8 atoms): 8 s (32 k-points) and 11 s (147 k-points) on 4 vCPUs (AMD EPYC).", "Our DFT code, r²SCAN single point with band energies, 2 runs (8 atoms, 32 k-points): 6 s (bands at 3 k-points) and 11 s (bands at 39 k-points) on 4 vCPUs (AMD EPYC).", "Our DFT code, r²SCAN DFPT Γ-point phonons, permittivity and Born charges with their ground state (8 atoms, 75 k-points, further k-points of its own for the field's response): 50 s on 16 vCPUs (AMD EPYC).", "pydefect, finite-size charge corrections, 2 runs: 2 to 3 s each on 4 vCPUs (AMD EPYC)."]}}